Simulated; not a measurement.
{"formula": "Ba2Ir3", "space_group": "Cmce", "property": "relaxed structure and formation energy", "method": {"name": "r²SCAN", "program": "dft", "known_error": "On alloys and other crystals with few anions or none in our tests, it missed measured formation enthalpies by 0.05 eV per atom and volumes by 1.5% on average. Its competing phases and elements may have used any of our builds. Put on one zero, their energies agreed within 0.13 meV per atom in nine of ten, but about one magnetic run in fifty ended in another state."}, "notes": ["A learned potential took the relaxation's first steps, and DFT finished it. No distortion of lower symmetry was looked for, except any that an order of spins or orbitals brings, so the crystal may be unstable against one.", "The values with spin–orbit coupling rest on a further run, with no atom moved. All the others leave it out.", "The hull is built from a list of measured and predicted phases of these elements, in the same method. Most of those were relaxed by a learned potential and then loosely by DFT, which in a few left the potential's cell as it was.", "In our tests the cohesive energies of 22 transition metals missed by 0.4 eV per atom on average, and a compound carries its elements' errors in proportion.", "The states at the Fermi level are averaged over about 0.1 eV.", "A label such as Ir1 counts that element's sites, in the structure's order.", "The formation energy is relative to bcc Ba and fcc Ir."], "caution": "Some of these results are doubtful; see the notes after them.", "values": {"formation_energy_eV_per_atom": -0.252, "energy_above_hull_meV_per_atom": 93, "cohesive_energy_eV_per_atom": 5.34, "band_gap_eV": 0.0, "states_at_fermi_level_per_eV_per_atom": 0.53, "unenhanced_sommerfeld_coefficient_mJ_per_K2_per_mol_of_atoms": 1.24, "density_g_per_cm3": 11.36, "volume_Å3_per_atom": 24.89, "magnetic_order": "none", "formation_energy_with_spin_orbit_eV_per_atom": -0.253, "band_gap_with_spin_orbit_eV": 0.0, "states_at_fermi_level_with_spin_orbit_per_eV_per_atom": 0.6, "dimensions_of_bonding": 3, "is_polar": false, "nearest_neighbours_Å": {"Ir–Ir": 2.59, "Ba–Ir": 3.24}, "neighbours": {"Ba": "10 Ir at 3.24 to 4.02 Å and 5 Ba (2 at 3.70, 2 at 3.71 and 1 at 3.89 Å)", "Ir1": "4 Ir at 2.62 Å and 8 Ba (4 at 3.24, 2 at 3.86 and 2 at 4.02 Å)", "Ir2": "4 Ir (2 at 2.59 and 2 at 2.62 Å) and 6 Ba (4 at 3.26 and 2 at 3.58 Å)"}, "lowest_mixture_of_other_formulas": [{"formula": "BaIr2", "space_group": "P4_332", "share_of_atoms": 0.667, "formation_energy_eV_per_atom": -0.362, "structure_is_by_analogy": true}, {"formula": "Ba8Ir7", "space_group": "P-6m2", "share_of_atoms": 0.333, "formation_energy_eV_per_atom": -0.312, "structure_is_from": "our own calculations"}], "energy_above_that_mixture_meV_per_atom": 93}, "structure": {"cell": {"a": 5.182, "b": 11.478, "c": 8.369}, "sites": [["Ba", "8f", 0, 0.156, 0.4086], ["Ir", "4a", 0, 0, 0], ["Ir", "8e", 0.25, 0.4227, 0.25]], "relaxed_in": "r²SCAN", "before_relaxation": {"source": "a calculated one from the Alexandria database", "space_group": "Cmce", "cell": {"a": 5.222, "b": 11.551, "c": 8.475}, "sites": [["Ba", "8f", 0, 0.1563, 0.4077], ["Ir", "4a", 0, 0, 0], ["Ir", "8e", 0.25, 0.4228, 0.25]]}}, "notes_on_the_results": {"notes": ["Learned potentials relaxed some other structures of this formula and put them higher, and DFT didn't calculate them, so one may still be lower.", "No lower state came from starting with parallel spins."]}, "run_times": {"relaxation_and_ground_state": ["The learned potential PET-MAD, first guess at the structure, which DFT may not use (10 atoms): 17 s on 4 vCPUs (AMD EPYC).", "r²SCAN single point, 5 runs (10 atoms): from 9 s (120 k-points, light settings) to 21 s (400 k-points) on 4 vCPUs (AMD EPYC), summing to 73 s.", "r²SCAN relaxation, 3 runs (10 atoms, 180 k-points): from 8 s (2 steps) to 25 s (spin-polarised, 7 steps) on 16 vCPUs (AMD EPYC), summing to 56 s.", "r²SCAN single point with band energies (10 atoms, 192 k-points, bands at 168 k-points): 13 s on 16 vCPUs (AMD EPYC).", "r²SCAN single point with density of states (10 atoms, 108 k-points, 864-point k-mesh for the density of states): 10 s on 16 vCPUs (AMD EPYC).", "r²SCAN+SOC single point with density of states (10 atoms, 108 k-points, 864-point k-mesh for the density of states): 36 s on 16 vCPUs (AMD EPYC).", "Together these used 37 vCPU-minutes."]}}